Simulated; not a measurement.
{"formula": "LiB2N2H11", "space_group": "P2_1/c", "property": "Bader charges", "method": {"name": "r²SCAN+rVV10, with Bader's analysis of the density", "program": "our DFT code", "known_error": "In our tests on over 100 crystals, our DFT code's and VASP's mean charges of an element differed by 0.01 e in the median, and by about 0.3 e at most, in perchlorates, where our DFT code's match a calculation with all the electrons."}, "notes": ["Sites are numbered by element in the order of the structure's list, and are given only where an element's atoms differ by 0.05 e or more.", "A Bader charge is not an oxidation state: in a salt it's usually smaller, and in an alloy it also counts how the atoms share the space.", "Our own script averages the atoms' charges, and gives any maximum of the density on a bond between two like atoms of a non-metal or metalloid to those atoms.", "The remaining notes are on the crystal's structure and ground state.", "The gap in r²SCAN+rVV10 is typically 20 to 30% too narrow, by our tests."], "values": {"mean_charges_e": {"Li": 0.89, "B": 1.94, "N": -1.41, "H": -0.18}, "charges_of_unlike_sites_e": {"N1": -1.51, "N2": -1.31, "H1": 0.36, "H2": -0.69, "H3": -0.68, "H4": 0.37, "H5": -0.67, "H6": -0.67, "H7": 0.44, "H8": 0.46, "H9": -0.66, "H10": -0.64, "H11": 0.45}, "mean_basin_volumes_Å3": {"Li": 3.4, "B": 3.0, "N": 15.4, "H": 7.3}}, "structure": {"cell": {"a": 6.765, "b": 14.346, "c": 5.021, "beta": 99.48}, "sites": [["Li", "4e", 0.0903, 0.0828, 0.1999], ["B", "4e", 0.0611, 0.587, 0.7746], ["B", "4e", 0.4291, 0.1445, 0.0994], ["N", "4e", 0.0038, 0.6516, 0.9945], ["N", "4e", 0.4554, 0.1237, 0.7967], ["H", "4e", 0.0828, 0.2055, 0.5883], ["H", "4e", 0.0827, 0.0367, 0.821], ["H", "4e", 0.1185, 0.6282, 0.5842], ["H", "4e", 0.129, 0.6834, 0.0942], ["H", "4e", 0.1971, 0.5344, 0.8751], ["H", "4e", 0.2746, 0.1891, 0.0933], ["H", "4e", 0.344, 0.0818, 0.7011], ["H", "4e", 0.4105, 0.5925, 0.7158], ["H", "4e", 0.419, 0.0707, 0.2159], ["H", "4e", 0.4278, 0.6893, 0.2921], ["H", "4e", 0.4528, 0.1842, 0.6884]], "relaxed_in": "r²SCAN+rVV10", "starting_structure": "a calculated one from the Materials Project"}, "ground_state": {"method": "r²SCAN+rVV10", "program": "our DFT code", "energy_above_hull_meV_per_atom": 42, "magnetic_order": "none"}, "run_times": {"this_property": ["Our DFT code, r²SCAN+rVV10 single point with Bader charges (64 atoms, 80 k-points): 22 s on 16 vCPUs (AMD EPYC)."]}}